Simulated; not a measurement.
{"formula": "Ca3Ti2O7", "space_group": "Cmc2_1", "property": "relaxed structure and formation energy", "method": {"name": "r²SCAN", "program": "dft", "known_error": "On oxides and halides in our tests, it missed measured formation enthalpies by 0.07 eV per atom and volumes by 1% on average. Its competing phases and elements may have used one too. Put on one zero, their energies agreed within 0.13 meV per atom in nine of ten, but about one magnetic run in fifty ended in another state."}, "notes": ["A learned potential took the relaxation's first steps, and DFT finished it. No distortion of lower symmetry was looked for, except any that an order of spins or orbitals brings, so the crystal may be unstable against one.", "The hull is built from a list of measured and predicted phases of these elements, in the same method. Most of those were relaxed by a learned potential and then loosely by DFT, which in a few left the potential's cell as it was.", "In our tests the cohesive energies of 22 transition metals missed by 0.4 eV per atom on average, and a compound carries its elements' errors in proportion.", "A label such as Ca1 counts that element's sites, in the structure's order.", "The formation energy is relative to fcc Ca, ω-Ti (lower in r²SCAN than its usual form) and O₂ molecules.", "The gap in r²SCAN is typically 20 to 30% too narrow, by our tests."], "values": {"formation_energy_eV_per_atom": -3.401, "energy_above_hull_meV_per_atom": 11, "cohesive_energy_eV_per_atom": 6.36, "band_gap_eV": 2.9, "gap_is_direct": false, "least_direct_gap_eV": 2.95, "density_g_per_cm3": 3.81, "volume_Å3_per_atom": 11.9, "magnetic_order": "none", "dimensions_of_bonding": 3, "is_polar": true, "nearest_neighbours_Å": {"Ti–O": 1.92, "Ca–O": 2.28}, "neighbours": {"Ca1": "10 O (8 at 2.35 to 2.64 and 2 at 3.03 to 3.08 Å) [2 more O at 3.22 Å]", "Ca2": "9 O (6 at 2.28 to 2.56 and 3 at 3.07 to 3.12 Å) and 1 Ti at 3.07 Å", "Ti": "6 O at 1.92 to 2.01 Å [TiO₆ octahedron]", "O1": "2 Ti at 1.97 Å (157° apart) and 4 Ca (2 at 2.35 to 2.48 and 2 at 3.03 to 3.08 Å)", "O2 and O3": "2 Ti at 1.92 to 2.01 Å (154 to 159° apart) and 3 Ca at 2.33 to 2.64 Å", "O4": "1 Ti at 1.94 Å and 5 Ca (3 at 2.28 to 2.43 and 2 at 3.07 to 3.12 Å)"}, "shortest_distances_of_other_pairs_Å": {"Ca–Ca": 3.63, "Ti–Ti": 3.84}, "lowest_mixture_of_other_formulas": [{"formula": "Ca2TiO4", "space_group": "Pnma", "share_of_atoms": 0.583, "formation_energy_eV_per_atom": -3.386, "structure_is_by_analogy": true}, {"formula": "CaTiO3", "space_group": "Pnma", "share_of_atoms": 0.417, "formation_energy_eV_per_atom": -3.447, "structure_is_from": "the Materials Project"}], "energy_above_that_mixture_meV_per_atom": 11}, "measured": ["Measured: band gap 3.94 eV (single crystal, 300 K, optical absorption).", "Measured: density 3.75 g/cm³ (annealed at 1200 C).", "Measured: formation enthalpy -4004 kJ/mol (298 K).", "Measured: formation enthalpy -3950.5 kJ/mol (298 K)."], "structure": {"cell": {"a": 19.385, "b": 5.406, "c": 5.451}, "sites": [["Ca", "4a", 0, 0.2462, 0], ["Ca", "8b", 0.1876, 0.2415, 0.0761], ["Ti", "8b", 0.0996, 0.2499, 0.5438], ["O", "4a", 0, 0.3215, 0.5516], ["O", "8b", 0.0843, 0.0388, 0.2446], ["O", "8b", 0.1121, 0.4601, 0.824], ["O", "8b", 0.1976, 0.1861, 0.5164]], "relaxed_in": "r²SCAN", "before_relaxation": {"source": "a calculated one from the Materials Project", "space_group": "Cmc2_1", "cell": {"a": 19.443, "b": 5.416, "c": 5.457}, "sites": [["Ca", "4a", 0, 0.2458, 0], ["Ca", "8b", 0.1875, 0.2417, 0.0755], ["Ti", "8b", 0.0995, 0.2502, 0.5425], ["O", "4a", 0, 0.3211, 0.5529], ["O", "8b", 0.0843, 0.0386, 0.2468], ["O", "8b", 0.1119, 0.4609, 0.8249], ["O", "8b", 0.1976, 0.187, 0.5185]]}}, "notes_on_the_results": {"notes": ["Through its 10 O, Ca1 shares faces with 4 Ca and 4 Ti, edges with 2 Ca and 4 Ti, and corners with 10 Ca. Through its 9 O, Ca2 shares faces with 5 Ca and 4 Ti, edges with 4 Ca, and corners with 7 Ca and 1 Ti. Through its 6 O, Ti shares faces with 6 Ca, edges with 2 Ca, and corners with 1 Ca and 5 Ti (Ti–O–Ti 154 to 159°).", "Another structure of this formula, one built by analogy with a form of Sr₃Ti₂O₇, in space group I4/mmm, lies 36 meV per atom above the crystal.", "The relaxed crystal is itself among the listed phases, one from the Materials Project, and the Materials Project or the COD lists a sample in its space group.", "No moments survive from a start with parallel spins.", "The band gap is indirect, from a point near k = (0.89, 0.44, 0.33) to the zone-boundary point k = (1, 0, 0). The least direct gap lies at a point near k = (0.33, 0, 0). Here k is in the reciprocal axes of the conventional cell."]}, "run_times": {"relaxation_and_ground_state": ["r²SCAN single point, 2 runs (24 atoms): 41 s (189 k-points) and 60 s (36 k-points, spin-polarised) on 4 vCPUs.", "r²SCAN relaxation (24 atoms, 36 k-points, 6 steps): 30 s on 4 vCPUs (Intel Xeon 6975P-C).", "r²SCAN single point with band energies, 2 runs (24 atoms, 36 k-points): 9 s (bands at 33 k-points) and 16 s (bands at 74 k-points) on 16 vCPUs (AMD EPYC).", "Together these used 15 vCPU-minutes."]}}